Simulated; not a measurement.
{"formula": "Y2IrPdC", "space_group": "P4/mmm", "property": "plasma frequency and Fermi velocity", "method": {"name": "r²SCAN", "program": "The DFT code and BoltzTraP2 26.3.1", "known_error": "In our tests on 28 metals, its plasma frequencies missed the measured ones by 13% in the median and were mostly too high, most of all in the magnets Fe and FeSn, at 1.7 and 2.6 times the measured."}, "notes": ["BoltzTraP2 interpolated the bands from 210 irreducible k-points. The sums over the Fermi surface are at 300 K, without spin–orbit coupling. The plasma frequency is Drude's, unscreened. All electrons are taken to have one mean free path λ, which isn't calculated. Correlations that make electrons heavier are left out."], "structure": {"cell": {"a": 4.978, "c": 3.809}, "sites": [["Y", "2e", 0, 0.5, 0.5], ["Ir", "1a", 0, 0, 0], ["Pd", "1c", 0.5, 0.5, 0], ["C", "1b", 0, 0, 0.5]], "relaxed_in": "r²SCAN", "starting_structure": "a calculated one from the Alexandria database"}, "values": {"plasma_frequency_eV": 4.87, "rms_fermi_velocity_1e5_m_per_s": 6.78, "resistivity_times_mean_free_path_1e-16_ohm_m2": 14.6, "lowest_plasma_frequency_eV": 3.72, "highest_plasma_frequency_eV": 6.59, "resistivity_times_mean_free_path_along_best_axis_1e-16_ohm_m2": 8.51, "resistivity_times_mean_free_path_along_worst_axis_1e-16_ohm_m2": 22.7}, "ground_state": {"method": "r²SCAN", "program": "dft", "energy_above_hull_meV_per_atom": 13, "magnetic_order": "none"}, "notes_on_the_results": {"notes": ["The plasma frequency is 3.72 eV in the ab plane and 6.59 along c, with a root mean square of 4.87. On their own k-mesh, these sums have 0.37 states per eV and atom at the Fermi level.", "The resistivity times λ is 22.7 × 10⁻¹⁶ Ω m² in the ab plane and 8.51 along c, with a harmonic mean of 14.6."]}, "run_times": {"this_property": ["r²SCAN single point with band energies, 3 runs (5 atoms, 448 k-points): from 10 s (bands at 90 k-points) to 16 s (bands at 320 k-points) on 4 vCPUs (AMD EPYC), summing to 37 s.", "BoltzTraP2, band interpolation and Boltzmann transport, 2 runs (5 atoms, 5 bands): 7 s (90 irreducible k-points) and 9 s (210 irreducible k-points) on 4 vCPUs (Intel Xeon).", "Together these used 3.5 vCPU-minutes."]}}